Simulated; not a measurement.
{"formula": "ScRhF6", "space_group": "R-3", "property": "point defect", "of": {"defect": "interstitial Rh"}, "method": {"name": "DD-RSH-CAM supercell at one k-point, with the atoms held where r²SCAN left them after a search in PBEsol, and corrected for its size", "program": "VASP 6.6.1, with our DFT code for the band gap and the permittivities, and pydefect 0.10.1 for the correction", "known_error": "This sort of defect wasn't checked systematically, but donors' levels deeper than 0.1 eV were 0.4 eV from measured ones on average, and anion vacancies' 0.2 eV."}, "notes": ["Charges from +3 to −1 were calculated, in a supercell of 64 atoms whose images lie 10.2 Å apart. There, at one k-point, VASP relaxed twelve defect structures with PBEsol, and then, with r²SCAN, the best at each charge that the defect held. A relaxation stops, often at its first step in the second functional, once it is predicted to gain under 4 meV more in the first or 8 meV in the second, and that gain is counted. One that runs out of steps may have up to 50 meV left. The size correction (after Kumagai and Oba) uses a static permittivity of 6.0 to 6.7 by axis.", "Where Rh has a partly filled d or f shell, its levels are less sure, since its structures and spins are r²SCAN's, and a hybrid too can misplace such a shell.", "The remaining notes are on the crystal's structure and ground state.", "In our tests on compounds of Rh, Ir, Pd, Pt or Au with oxygen or a halogen, the gap in r²SCAN was typically 30 to 50% narrower than HSE06's, which may itself be too wide."], "caution": "Some of these results are doubtful; see the notes after them.", "values": {"host_band_gap_eV": 8.21, "stable_charges": [3, 2, 1, 0, -1], "further_charges_may_be_stable": true, "transition_levels": [{"charges": "+3/+2", "above_valence_band_eV": 1.98, "below_conduction_band_eV": 6.23}, {"charges": "+2/+1", "above_valence_band_eV": 3.67, "below_conduction_band_eV": 4.54}, {"charges": "+1/0", "above_valence_band_eV": 5.82, "below_conduction_band_eV": 2.39}, {"charges": "0/-1", "above_valence_band_eV": 7.71, "below_conduction_band_eV": 0.5}]}, "structure": {"cell": {"a": 5.121, "c": 13.945}, "sites": [["Sc", "3a", 0, 0, 0], ["Rh", "3b", 0, 0, 0.5], ["F", "18f", 0.0053, 0.3712, 0.2494]], "relaxed_in": "r²SCAN", "starting_structure": "a calculated one, made by putting other elements into a structure from the Materials Project or the Crystallography Open Database and relaxing it with the learned potential PET-OMat"}, "ground_state": {"method": "r²SCAN", "program": "our DFT code", "energy_above_hull_meV_per_atom": 22, "magnetic_order": "none"}, "notes_on_the_results": {"notes": ["VASP then ran DD-RSH-CAM on five of the defect's structures and on the perfect cell, with the atoms held. Those are the states that were stable in r²SCAN or might become so, and the hybrid hasn't tested any other charge. The valence-band top is the perfect cell's highest level, moved by r²SCAN's step from its k-point to the true top, and the gap of 8.2 eV is DD-RSH-CAM's by our DFT code. DD-RSH-CAM's share of exact exchange falls from 100% at short range to 36% at long range, which is the inverse of the crystal's electronic permittivity, and is half way between at 0.3 Å. Where a band edge is made of d levels whose shell isn't full, DD-RSH-CAM's gap can be far too wide: by 1 to 3 eV in the monoxides from MnO to NiO (Liu et al., 2020, J. Phys.: Condens. Matter 32, 015502). In our tests it is 0.7 eV too wide in TiO₂, whose shell is empty, and in LiCoO₂, whose cobalt has no moment, it is 6.5 eV where HSE06 gives 4.2.", "As the Fermi level rises through the gap, the defect's charge goes from +3 to +2, then +1, then 0, then −1. (+3/+2) lies 1.98 eV above the valence-band top and 6.23 eV below the conduction-band bottom. (+2/+1) lies 3.67 eV above the valence-band top and 4.54 eV below the conduction-band bottom. (+1/0) lies 5.82 eV above the valence-band top and 2.39 eV below the conduction-band bottom. (0/−1) lies 7.71 eV above the valence-band top and 0.50 eV below the conduction-band bottom.", "Counting from the valence-band top, the study from r²SCAN's energies, in HSE06's gap of 4.3 eV, has (+3/+2) at 0.32 eV; (+2/+1) at 1.43 eV; (+1/0) at 2.65 eV; (0/−1) at 3.79 eV. That puts (+3/+2) 4.00 eV, (+2/+1) 2.89 eV, (+1/0) 1.68 eV and (0/−1) 0.53 eV below HSE06's conduction-band bottom.", "At a charge of +3, it has 6 F at 2.00 Å. At a charge of +2, with one unpaired electron and 89% of the atoms' spin on one Rh, it has 6 F at 2.05 to 2.33 Å. At a charge of +1, with two unpaired electrons and 91% of the atoms' spin on one Rh, it has 6 F at 2.23 to 2.33 Å and 1 Sc at 2.67 Å. At a charge of 0, with one unpaired electron and 68% of the atoms' spin on one Rh, it has 2 F at 2.00 to 2.20 Å, and one F atom has moved 1.2 Å away from it. At a charge of −1, it has 3 F at 1.99 to 2.38 Å, and one F atom has moved 1.3 Å off its site.", "At a charge of −1, DD-RSH-CAM leaves a force of 1.3 eV/Å, net of any in the perfect cell, on an atom, so that state might gain up to some tenths of an eV by relaxing.", "No charge more positive than +3 was calculated, though it may reach one, so a level may be missing. Each charge's spin was chosen in PBEsol, at a k-point that splits degenerate levels, so a higher one may be the true one. Only a few of its possible places were calculated, so a lower one may have been missed. Only the nearest neighbours are listed, so longer bonds may be left out.", "In the study in r²SCAN, the last hole at a charge of +3 is bound hardly more deeply, if at all, than one that traps itself in the perfect crystal, which gains 1.03 eV with its self-interaction avoided. So it may belong or pass to the host, and that charge may not be stable. In the study in r²SCAN, the last electron at a charge of −1 is bound hardly more deeply, if at all, than one that traps itself in the perfect crystal, which gains 1.33 eV with its self-interaction avoided. So it may belong or pass to the host, and that charge may not be stable."]}, "run_times": {"this_property": ["Our DFT code, r²SCAN DFPT permittivity and Born charges with their ground state (8 atoms, 162 k-points, 648-point k-mesh for the field's response in a reduced basis): 2.7 min on 16 vCPUs (AMD EPYC).", "Our DFT code, RPA@r²SCAN dielectric matrix at one q-point with its ground state (8 atoms, 4 k-points, 948 empty bands, 150 eV screening cutoff): 8 s on 16 vCPUs (AMD EPYC).", "Our DFT code, DD-RSH-CAM single point (8 atoms, 98 k-points): 32 s on 16 vCPUs (AMD EPYC).", "Our DFT code, DD-RSH-CAM's screened stand-in single point with band energies (8 atoms, 98 k-points, bands at 3 k-points): 51 s on 16 vCPUs (AMD EPYC).", "Our DFT code, r²SCAN single point (8 atoms, 98 k-points): 6 s on 4 vCPUs (Intel Xeon).", "Our DFT code, HSE06 single point with band energies (8 atoms, 98 k-points, bands at 3 k-points): 28 s on 16 vCPUs (Intel Xeon).", "Our DFT code, r²SCAN single point with band energies (8 atoms, 6×6×6 k-mesh, bands at 4 k-points): 6 s on 4 vCPUs (Intel Xeon).", "Our DFT code, r²SCAN DFPT Γ-point phonons, permittivity and Born charges with their ground state (8 atoms, 162 k-points, 648-point k-mesh for the field's response in a reduced basis): 2.9 min on 16 vCPUs (Intel Xeon).", "pydefect, finite-size charge corrections, 17 runs: 2 to 3 s each on 4 vCPUs, summing to 37 s.", "Its runs, timed or not, include those on the perfect crystal, and the semilocal search for the defect's structures."]}}